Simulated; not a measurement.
{"formula": "BaAg2Ge2", "space_group": "I4/mmm", "property": "Raman spectrum", "method": {"name": "harmonic modes at Γ, from force constants by perturbation theory in r²SCAN", "program": "The DFT code, with our own scripts for the modes and their symmetries", "known_error": "In our tests on 8 metals, half of 23 measured Raman lines were met within 2.1%, but three were 13 to 15% off."}, "notes": ["Only a few kinds of bond are examined in naming a mode's motion, so it may also stretch others.", "The lines' areas aren't calculated.", "The k-points can move a metal's low modes far: in our tests a denser mesh raised one by half in one metal, and made a large imaginary one real in another."], "caution": "Some of these results are doubtful; see the notes after them.", "structure": {"cell": {"a": 4.63, "c": 10.726}, "sites": [["Ba", "2a", 0, 0, 0], ["Ag", "4d", 0, 0.5, 0.25], ["Ge", "4e", 0, 0, 0.3831]], "relaxed_in": "r²SCAN", "starting_structure": "a measured one from the Crystallography Open Database"}, "values": {"lines_allowed_by_symmetry": 4, "strongest_line_cm-1": null, "strongest_line_percent_of_area": null, "strongest_line_efficiency_1e-9_per_cm_per_sr": null, "total_efficiency_1e-9_per_cm_per_sr": null, "lines": [{"frequency_cm-1": 49, "symmetry": "Eg", "kinetic_energy_and_motion": "Ag 78%, Ge 22%"}, {"frequency_cm-1": 87, "symmetry": "B1g", "kinetic_energy_and_motion": "Ag 100%"}, {"frequency_cm-1": 159, "symmetry": "Eg", "kinetic_energy_and_motion": "Ge 78%, Ag 22%"}, {"frequency_cm-1": 198, "symmetry": "A1g", "kinetic_energy_and_motion": "Ge 100%; stretches Ge–Ge"}], "optical_modes_by_where_symmetry_allows_them": {"Raman": "A1g + B1g + 2Eg", "infrared": "2A2u + 2Eu"}}, "ground_state": {"method": "r²SCAN", "program": "dft", "energy_above_hull_meV_per_atom": 17, "magnetic_order": "none"}, "notes_on_the_results": {"notes": ["In r²SCAN the crystal has no gap, so any laser would be in resonance.", "A separate calculation of its harmonic spectrum, by frozen waves, found no imaginary mode at its own wavevectors."]}, "run_times": {"this_property": ["r²SCAN DFPT Γ-point phonons with their ground state (5 atoms, 864 k-points): 2.1 min on 16 vCPUs (AMD EPYC)."]}}